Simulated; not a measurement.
{"formula": "Ca3Ni2Cu2P4", "space_group": "P-3m1", "property": "optical response and colour of a metal", "method": {"name": "r²SCAN", "program": "dft", "known_error": "In our tests on 21 metals, its reflectance near 633 nm missed the measured one by 4 percentage points in the median, but by 19 to 28 in copper, TiN and AuAl₂, and in an earlier test by 38 in VN."}, "notes": ["The spectrum is that of independent particles, without local fields or spin–orbit coupling. The free electrons' damping isn't calculated, but taken as 0.1 eV. The transitions between bands are smeared by 0.1 eV, and their lifetimes, which would smooth peaks and dips, are left out.", "A reflectance is a flat surface's at normal incidence, and the colour is that of its mirror reflection in daylight. They and ε are means over polarisations. The film is free-standing and has that mean ε, and the sunlight is AM1.5G. The sphere is far smaller than the wavelength, and a value for a range is a mean over photon energy. The dip is the lowest clear local minimum from 390 to 750 nm, and its place is only rough.", "The lowest plasmon is taken as the first energy at which ε₁ rises through zero with an ε₂ under 2, or under 5 if that zero is sharp. The strongest peak of energy loss can lie far higher. Over 8 eV ε₁ often grazes zero, so the plasmon can be many eV wide, and another zero could have counted. Its energy hasn't been tested against measurement."], "values": {"unscreened_plasma_energy_of_free_electrons_eV": 3.44, "least_unscreened_plasma_energy_over_polarisations_eV": 0.38, "polarisation_of_plasmon_and_onset": "across c", "lowest_plasmon_eV": 16.24, "interband_onset_eV": null, "reflectance_percent": {"450 nm": 31, "550 nm": 34, "633 nm": 41, "650 nm": 43}, "permittivity_at_633_nm": {"ε1": 0.29, "ε2": 11}, "dip_in_reflectance": {"wavelength_nm": 570, "reflectance_percent": 32}, "interband_ε2": {"0.5 eV": 29, "0.75 eV": 12, "1 eV": 8.0, "1.25 eV": 11, "1.5 eV": 12, "2 eV": 9.1, "3 eV": 7.0, "5 eV": 7.4}, "colour_CIELAB": {"L*": 66, "a*": 0, "b*": 3, "C*": 3}, "sunlight_absorbed_by_an_opaque_piece_percent": 56, "daylight_through_a_10_nm_film_percent": 44, "width_of_hyperbolic_range_eV": 0.51, "absorption_of_a_small_sphere_in_water_um2_per_um3": {"400 to 700 nm": 19, "700 to 1350 nm": 9.3}, "mean_interband_ε2_from_800_to_2500_nm": 13}, "structure": {"cell": {"a": 3.881, "c": 14.601}, "sites": [["Ca", "1a", 0, 0, 0], ["Ca", "2c", 0, 0, 0.2816], ["Ni", "2d", "1/3", "2/3", 0.4448], ["Cu", "2d", "1/3", "2/3", 0.8577], ["P", "2d", "1/3", "2/3", 0.1383], ["P", "2d", "1/3", "2/3", 0.5935]], "relaxed_in": "r²SCAN", "starting_structure": "a calculated one from the Open Quantum Materials Database"}, "ground_state": {"method": "r²SCAN", "program": "dft", "energy_above_hull_meV_per_atom": 50, "magnetic_order": "none"}, "notes_on_the_results": {"notes": ["The free electrons' plasma energy is 3.44 eV (4.2 across c and 0.4 along c). The plasmon is given for light polarised across c, where the crystal conducts best. That polarisation's ε₁ first rises through zero at 1.20 eV, but with an ε₂ of 5.8 that is too damped to count as a plasmon. The lowest zero that is sharp, or has little loss, is the plasmon at 16.24 eV.", "Up to 8 eV, the mean ε₂ of the transitions between bands has local peaks of 29 at 0.5 eV, 13 at 1.6 eV and 9.9 at 2.4 eV. For light polarised across c, the ε₂ of the transitions between bands is already over 1 at 0.3 eV, the lowest energy that is looked at, so no onset is given. A clear window, in which it stays under 1 just above the plasmon, is looked for only where the plasmon lies under 5 eV.", "At 633 nm, by axis, ε is 0.64 + 7.5i across c and −0.42 + 17i along c. Depending on the polarisation, it reflects 36% across c and 52% along c, a contrast of 16 points.", "Between 0.5 and 5 eV, a small sphere of it in water absorbs with its most prominent peak at 1.13 eV, where its cross-section for each volume is 18 μm² per μm³ and ε is −3.8 + 4.8i for the polarisation that absorbs most. By 5 eV that cross-section has risen further, to 46. The sphere's plasmon needs ε₁ near −3.5 and a small ε₂.", "From 0.58 eV to 1.09 eV the crystal is hyperbolic: ε₁ is negative for one polarisation and positive for another, and in both larger in size than ε₂. The loss matters least at 0.99 eV, where ε is −14 + 6.9i across c and 28 + 13i along c. Its lower end is set by the negative ε₁, and just beyond it ε is −46 + 46i across c. Its upper end is set by the positive ε₁, and just beyond it ε is 21 + 23i along c."]}, "run_times": {"this_property": ["r²SCAN single point with independent-particle optics (11 atoms, 363 k-points, 145 bands, k·p interpolation between the k-points): 87 s on 4 vCPUs (AMD EPYC)."]}}